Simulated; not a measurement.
{"formula": "NaYS2", "space_group": "R-3m", "property": "Seebeck coefficient against doping and temperature", "of": {"carriers": "electrons"}, "method": {"name": "Boltzmann equation at a constant relaxation time, on r²SCAN's bands with spin–orbit coupling", "program": "The DFT code and BoltzTraP2 26.3.1", "known_error": "In our only tests with gaps over 1 eV in r²SCAN, on three oxides and TiCoSb, whose gaps reach 2.2 eV, it fell short of all 14 measured coefficients, typically by a third."}, "notes": ["BoltzTraP2 interpolated the bands from 258 k-points that symmetry leaves distinct, and misses further points near the edges by about 1 meV.", "Each mass is that of one parabolic band with as many electrons and the same conductivity or Seebeck coefficient.", "The values without an axis are for grains of all orientations side by side.", "While one sign of carrier conducts, the coefficient depends on how the relaxation time changes with energy, and not on its length. The second set of values has scattering in proportion to the density of states, which in doped crystals missed measurements by more, nearly always falling short, and sometimes had the wrong sign.", "The highest power factor is sought among the dopings of 10¹⁷ to 10²¹ per cm³ that give the coefficient the carriers' own sign, and leave the Fermi level within 0.5 eV of the gap.", "Doping only moves the Fermi level in the static crystal's bands, which is crude at 10²¹ per cm³. Phonon drag and polarons are left out, and whether the crystal can be so doped or so heated isn't calculated.", "The remaining notes are on the crystal's structure and ground state.", "The gap in r²SCAN is typically 20 to 30% too narrow, by our tests."], "caution": "The crystal's structure or ground state is in some doubt; see the notes after the results.", "structure": {"cell": {"a": 3.976, "c": 19.862}, "sites": [["Na", "3a", 0, 0, 0], ["Y", "3b", 0, 0, 0.5], ["S", "6c", 0, 0, 0.2428]], "relaxed_in": "r²SCAN", "starting_structure": "a measured one from the Crystallography Open Database"}, "values": {"net_doping_per_cm3": [1e+18, 1e+19, 1e+20, 1e+21], "seebeck_coefficient_microvolt_per_K": {"300 K": [-540, -343, -160, -45], "600 K": [-632, -434, -241, -87], "900 K": [-687, -489, -294, -124]}, "seebeck_coefficient_with_scattering_by_density_of_states_microvolt_per_K": {"300 K": [-489, -294, -120, -23], "600 K": [-580, -382, -193, -49], "900 K": [-632, -434, -240, -76]}, "seebeck_coefficient_by_axis_microvolt_per_K": {"a": {"300 K": [-541, -344, -161, -46], "600 K": [-634, -436, -244, -91], "900 K": [-691, -493, -298, -130]}, "c": {"300 K": [-538, -341, -157, -40], "600 K": [-625, -427, -234, -74], "900 K": [-673, -475, -279, -101]}}, "conductivity_over_relaxation_time_1e18_per_ohm_m_s": {"300 K": [0.049, 0.49, 4.8, 43], "600 K": [0.047, 0.47, 4.6, 42], "900 K": [0.045, 0.45, 4.4, 41]}, "conductivity_over_relaxation_time_by_axis_1e18_per_ohm_m_s": {"a": {"300 K": [0.054, 0.54, 5.4, 50], "600 K": [0.053, 0.53, 5.2, 49], "900 K": [0.051, 0.51, 5.1, 48]}, "c": {"300 K": [0.038, 0.38, 3.7, 30], "600 K": [0.035, 0.35, 3.5, 29], "900 K": [0.032, 0.32, 3.2, 27]}}, "fermi_level_above_the_conduction_band_bottom_eV": {"300 K": [-0.1, -0.04, 0.04, 0.23], "600 K": [-0.25, -0.13, 0.0, 0.22], "900 K": [-0.43, -0.25, -0.06, 0.2]}, "conductivity_mass_in_electron_masses": {"300 K": [0.58, 0.58, 0.58, 0.65], "600 K": [0.6, 0.6, 0.61, 0.67], "900 K": [0.63, 0.63, 0.64, 0.69]}, "seebeck_mass_in_electron_masses": {"300 K": [1.4, 1.4, 1.4, 1.5], "600 K": [1.5, 1.5, 1.5, 1.5], "900 K": [1.5, 1.5, 1.5, 1.6]}, "highest_power_factor_over_relaxation_time_1e10_W_per_m_K2_s": {"300 K": 13, "600 K": 35, "900 K": 63}, "doping_at_that_power_factor_per_cm3": {"300 K": 1e+20, "600 K": 4e+20, "900 K": 9e+20}, "seebeck_coefficient_at_that_power_factor_microvolt_per_K": {"300 K": -134, "600 K": -134, "900 K": -133}, "gap_of_these_bands_eV": 2.67}, "ground_state": {"method": "r²SCAN", "program": "dft", "energy_above_hull_meV_per_atom": 0, "magnetic_order": "none"}, "notes_on_the_results": {"notes": ["The bands have a gap of 2.67 eV, against a gap of 2.71 eV without spin–orbit coupling.", "Within 0.3 eV of their bottom, the conduction bands have minima at the zone-boundary point k = (0, 0.5, 1) (3 valleys). Here k is in the reciprocal axes of the conventional cell. Valleys with a barrier of under 15 meV between them count as one.", "The remaining notes are on the crystal's structure and ground state.", "Learned potentials relaxed some other structures of this formula and put them higher, and DFT didn't calculate them, so one may still be lower."]}, "run_times": {"this_property": ["r²SCAN+SOC single point with band energies, 2 runs (4 atoms, 108 k-points): 12 s (bands at 58 k-points) and 19 s (bands at 84 k-points) on 4 vCPUs (Intel Xeon).", "r²SCAN+SOC single point with band energies (4 atoms, 108 k-points, bands at 156 k-points): 8 s on 16 vCPUs (Intel Xeon).", "BoltzTraP2, band interpolation and Boltzmann transport (4 atoms, 4 bands, 258 irreducible k-points): 5 s on 4 vCPUs (AMD EPYC).", "BoltzTraP2, band interpolation and search for valleys (4 atoms, 4 bands, 258 irreducible k-points): 3 s on 4 vCPUs (AMD EPYC).", "Together these used 4.7 vCPU-minutes."]}}